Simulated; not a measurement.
{"fragment": "Mo", "formula": "Mo", "face": "Mo(321)", "about": "Part of a network of reactions for the thermal atomic layer deposition of Mo on itself. The slab was cut from the crystal at rev-vdW-DF2's lattice (a = 3.149 Å), and is 8.2 Å thick, with its lowest 45% of atoms held. It has narrow (110) terraces, between close-packed steps. In rev-vdW-DF2's tests of this slab with Cl, CO and an adatom, a finer k-mesh than the energies' moved an energy of adsorption by up to 0.02 eV (0.9%), a wider cell (where the site was the same) by 0.010 eV (0.5%), and more held layers by 0.007 eV (0.4%), where the percentages are of those energies' mean size.", "method": "Plane-wave PAW DFT. rev-vdW-DF2 made the structures and vibrations, from starts that learned potentials proposed, and r²SCAN+rVV10, optB88-vdW and RPBE are single points on those structures. optB88-vdW is close kin to rev-vdW-DF2, so their agreement shows little, and RPBE has no dispersion, so it binds large fragments too weakly. A star marks what is adsorbed. Each fragment is alone in its cell on a clean face, where a film that grows is crowded and rough. Energies are electronic, with no zero-point energy unless they say so. The slab is Mo66, with its lowest 30 atoms held, in a cell of 1.11 nm² by 22.5 Å, with a dipole correction. Its k-mesh is 2×2 shifted for structures and 3×3 for energies, which are extrapolated from a Gaussian smearing of 0.2 eV. Each energy had a search for lower electronic states. rev-vdW-DF2's also tested for a magnet, and the other methods have spin only where it found one. Free molecules and solids were relaxed in rev-vdW-DF2 too, in cells and meshes of their own, and each method has one cutoff for them and the slab. Atoms count as bonded within 1.22 times the sum of their covalent radii plus 0.1 Å, and hollows of different stacking aren't told apart. Wavenumbers are with the slab held still, so by the reduced mass the stretch of a bond to one of its atoms is too low, by up to about half where that atom is much the lighter.", "search": "The learned potential PET-MAD relaxed 32 starts, which were made by docking it at random sites. Another learned potential relaxed 48 more starts. DFT relaxed 2 of the proposed structures.", "known_errors": ["Against 9 binding energies of H, O and small molecules on Ru, Rh and Ir, derived from measurements, the mean absolute error was 0.33 eV (29% of the mean size) in rev-vdW-DF2, 0.49 (43%) in r²SCAN+rVV10, 0.33 (29%) in optB88-vdW and 0.29 (25%) in RPBE. In rev-vdW-DF2, all of them were too strong. RPBE's error is mostly that of NH₃ and two alkanes, which it binds too weakly or not at all. In rev-vdW-DF2, 7 differences between them of over 0.2 eV (0.61 on average) were 25% off, and 100% had the right sign. So rev-vdW-DF2 missed our pass mark (0.2 eV and 25%, with differences under 50% off and 85% right in sign). Trends between faces are barely tested. No measured case had a halogen, a precursor or a large ligand, or was on Mo or a compound.", "A random 75 early fragments were searched again, about three times as hard and from another seed. In rev-vdW-DF2 that found a state over 0.1 eV lower (3% of a mean formation energy) in 6 of them, by at most 0.8 eV. The larger ones among them had had about 50 to 65 starts on PET-MAD, where later ones have 112."], "formation_energy_eV": {"reaction": "Mo(solid) → Mo*", "rev-vdW-DF2": 0.53, "r²SCAN+rVV10": 0.58, "optB88-vdW": 0.5, "RPBE": 0.5, "range": "0.08 eV, 15% of their mean size (0.08 eV without RPBE)", "signs": "agree"}, "in_rev-vdW-DF2": {"bonded": "Mo to 6 Mo", "bonds_to_the_slab_Å": {"Mo1–Mo(s)": [2.39, 2.58, 2.66, 2.93, 2.97, 3.01]}, "bader_charge_e": -0.13, "work_function_eV": {"clean": 4.45, "with_it": 4.35}, "d_band_centre_of_the_bonded_atoms_when_clean_eV": -0.2, "largest_move_of_a_slab_atom_Å": 0.09, "wavenumbers_cm-1": "83 102 211", "poses_and_their_eV_above_it_on_the_structures_mesh": [["Mo to 6 Mo", 0.0], ["Mo to 4 Mo", 1.11]], "structure_Å": "Mo1 0.00 0.00 0.70; Mo(s) 1.17 -1.71 -1.43; Mo(s) -0.88 0.20 -1.52; Mo(s) 0.09 2.59 -0.67; Mo(s) 2.07 0.70 -0.68; Mo(s) -2.87 -0.61 0.02; Mo(s) -0.83 -2.44 0.03"}, "run_times": ["a search for a fragment's poses with the learned potential PET-MAD (67 atoms): 94 s on 16 vCPUs (AMD EPYC).", "relaxations with a learned potential, and not DFT (67 atoms): 2 s on one shared H100.", "rev-vdW-DF2 relaxation of a slab, 3 runs (66 to 67 atoms): 29 to 176 s each on 16 vCPUs (AMD EPYC).", "rev-vdW-DF2 single point on a slab, with a search for lower electronic states, 3 runs (66 to 67 atoms): 15 to 444 s each on 16 vCPUs (AMD EPYC).", "r²SCAN+rVV10 single point on a slab, with a search for lower electronic states, 2 runs (66 to 67 atoms): 109 to 216 s each on 16 vCPUs (AMD EPYC).", "optB88-vdW single point on a slab, with a search for lower electronic states, 2 runs (66 to 67 atoms): 31 to 63 s each on 16 vCPUs (AMD EPYC).", "RPBE single point on a slab, with a search for lower electronic states, 2 runs (66 to 67 atoms): 29 to 52 s each on 16 vCPUs (AMD EPYC).", "rev-vdW-DF2 force constants of an adsorbate by finite differences in the DFT code (67 atoms): 123 s on 16 vCPUs (AMD EPYC)."]}